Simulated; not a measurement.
{"film": "amorphous Ga–Zn oxide (Ga:Zn = 5:1)", "defect": "an oxygen vacancy", "method": "Plane-wave PAW DFT in VASP 6.6.1, with the potentials In_d, Ga_d_GW, Zn, O and H, at 450 eV, in a periodic amorphous cell of about 72 metal atoms, made self-consistent at the one k-point (¼, ¼, ¼). Each run begins with a rough one in PBEsol, which in a charged cell gives a BRMIX warning, as it starts from neutral atoms. Every run is a single point at a structure that r²SCAN relaxed in our DFT code, in a cell that a learned potential had quenched. A defect's structure is a minimum from a search about one site. It needn't be the lowest there, nor its charge the stable one. The cell has one defect for about 100 O, and a uniform background cancels any charge. Its O are matched to the perfect film's by the least movement, which also names any vacant site, and a distance from the defect is from the nearest of that site and its H. r²SCAN and LAK are meta-GGAs, and HSE06 is a screened hybrid. A hyperfine coupling, as ESR or ENDOR sees it, is between the cell's one unpaired electron and a nucleus, with the atoms at rest, scalar relativity and no spin–orbit coupling. It has an isotropic (Fermi contact) part and a dipolar one, and its principal values include both. The core's polarisation is included for O, and left out for the metals. The nuclear g-factors are 5.586 for ¹H, −0.758 for ¹⁷O, 1.231 for ¹¹⁵In, 1.344 for ⁶⁹Ga and 0.350 for ⁶⁷Zn, from PySCF's table. An atom's spin is that within its own sphere, so the atoms' spins add up to less than one, and H's small sphere holds only about 37% of a neutral H atom's. The spread is the share of the atoms over which the spin lies, by the participation ratio of their spins' sizes. The pattern's standard deviation is that in field of all the ESR lines together, resolved splittings included, from the couplings of all the cell's In, Ga and H, taken as those isotopes, over all directions, at a g of 2 and in a much greater field. It isn't one line's width, and where one nucleus gives most of it, ESR may see separate lines. In, Ga and Zn count as bonded to O within 2.65, 2.35 and 2.5 Å, and to H within 2.45, 2.2 and 2.25, and H to O within 1.3.", "film's_making": "The film is modelled by 8 cubic, periodic and stoichiometric cells of 174 atoms, with no surface and no hydrogen of their own. A learned potential cooled each from a melt, at 10 K/ps from 1,900 to 700 K, at no pressure. r²SCAN relaxed the cells to zero pressure, though a cube keeps a shear stress of about 1 GPa, and aged them: it put a vacancy (neutral, and +2) or a proton at each O, or a hydride beside each metal atom, relaxed, undid that and relaxed again, and kept any form that was over 0.04 eV lower with no O–O or metal–metal bond. A wider search can still find lower ones. A sputtered or ALD film isn't made so, and its structure may differ.", "known_errors": "Such a form is almost never the stable one, and many sites have none. Of about 2,100, 99% lay over the mean of the two neighbouring charges in HSE06, and a neutral H atom by 1.7 to 3.2 eV. In eight small radicals in r²SCAN, each element's largest principal values were on average within 3% of those of PySCF with all electrons. In another, whose spin lies in a p orbital of O, r²SCAN's isotropic part there was 50% too large, and HSE06's 4%. At a Zn with spin in its d shell, the core's term that is left out can exceed the isotropic coupling. In six defects' cells in r²SCAN, four k-points moved the largest isotropic coupling by at most 3%, though in three the gap closed, so a larger cell, which wasn't tried, might not hold the electron so. LAK's and HSE06's values are at r²SCAN's structure, and would differ at their own. No second code has repeated a film.", "lab_check": "Against the largest principal values at ten nuclei, of interstitial Zn in ZnSe, H in CaF₂, muonium in MgO and the radicals ZnH, GaO and InO, HSE06's median miss was 5%, with eight within 30%, which passes our bars of 15% and three quarters. r²SCAN's was 5%, and LAK's 6%. But the only Ga and In among them, in GaO and InO, were 46 and 68% too small in HSE06, 30 and 44% in r²SCAN, and 10 and 12% in LAK. We found no measured coupling of a vacancy, or in a film.", "series": "Hyperfine couplings: oxygen vacancies in amorphous Ga–Zn oxide (Ga:Zn = 5:1)", "cell": {"name": "cell 2, site 161", "atoms_with_no_defect": "Ga60 Zn12 O102", "side_Å": 12.89, "film's_density_g/cm³": 5.2}, "charge": "+1", "metals_about_the_vacant_site_in_the_perfect_film": "Ga3", "atoms_within_4_Å_of_the_defect_or_described_below,_by_their_numbers_in_this_cell,_xyz_in_Å": "the vacant site: 0.00 0.00 0.00; Ga 55: -0.06 -0.30 1.78; Ga 54: 1.47 -0.75 -1.08; Ga 16: -1.72 -0.61 -1.33; O 99: -0.12 -1.18 -2.01; O 165: 2.41 0.44 0.06; O 129: -2.26 -1.18 0.32; O 91: 0.99 2.28 -1.33; O 149: 0.04 -2.15 1.83; O 153: -1.47 0.54 2.56; O 73: -2.03 1.15 -1.91; Ga 30: 2.20 2.32 0.17; O 97: 1.95 -2.52 -0.59; O 114: 1.27 0.25 3.06; O 96: 2.25 -0.10 -2.65; Ga 26: 1.45 1.53 -3.01; Ga 34: 0.83 -3.65 0.44; Ga 1: -1.81 -2.96 1.49; O 148: -0.94 -3.74 -0.08; O 142: -3.51 1.51 0.60; O 94: 1.77 2.92 1.89; Ga 37: -2.98 2.36 -0.90; Zn 66: -2.31 2.28 2.23; Ga 49: -3.90 -0.28 0.69; Ga 28: -0.83 -1.79 -3.85; Ga 13: -3.04 -0.06 3.52", "about_this_form": ["The perfect film here is a lower form of the cell, to which the search for this defect led."], "electrons": "one more than O²⁻, OH⁻, H⁻ and H₂ need", "energy_over_the_mean_of_the_two_neighbouring_charges'_forms_in_HSE06_in_dft,_which_is_positive_if_this_form_is_never_the_stable_one_eV": 1.0, "spin's_spread": {"r²SCAN": 0.032, "LAK": 0.033, "HSE06": 0.029}, "atom_with_the_most_spin_in_its_sphere": {"r²SCAN": "Ga 55", "LAK": "Ga 55", "HSE06": "Ga 55"}, "nuclei,_which_are_any_H_and_the_atoms_with_the_most_spin_or_contact_density": [{"nucleus": "⁶⁹Ga of atom 55", "neighbours": "O at 1.82, 1.86 and 1.93 Å; nearest metal Ga at 3.13 Å", "from_the_defect_Å": 1.81, "in_the_perfect_film": "O at 1.80, 1.84, 1.85 and 1.92 Å; nearest metal Ga at 3.16 Å", "moved_from_there_Å": 0.08, "spin_in_s,_p_and_d": {"r²SCAN": "0.121 0.112 0.005", "LAK": "0.123 0.110 0.004", "HSE06": "0.124 0.114 0.008"}, "isotropic_coupling_MHz": {"r²SCAN": 2371, "LAK": 2425, "HSE06": 2387}, "principal_values_MHz": {"r²SCAN": [2300, 2302, 2513], "LAK": [2350, 2351, 2575], "HSE06": [2313, 2314, 2532]}}, {"nucleus": "¹⁷O of atom 165", "neighbours_(and_how_many_O_each_metal_has)": "Ga at 1.89 Å (4 O), Ga at 1.89 Å (4 O), Ga at 1.90 Å (4 O)", "from_the_defect_Å": 2.45, "in_the_perfect_film": "Ga at 1.85 Å (4 O), Ga at 1.86 Å (4 O), Ga at 1.95 Å (5 O)", "moved_from_there_Å": 0.25, "spin_in_s,_p_and_d": {"r²SCAN": "0.009 0.047 0.000", "LAK": "0.009 0.052 0.000", "HSE06": "0.009 0.044 0.000"}, "isotropic_coupling_MHz": {"r²SCAN": -81, "LAK": -83, "HSE06": -81}, "principal_values_MHz": {"r²SCAN": [-71, -72, -101], "LAK": [-73, -74, -104], "HSE06": [-71, -72, -100]}}, {"nucleus": "¹⁷O of atom 149", "neighbours_(and_how_many_O_each_metal_has)": "Ga at 1.86 Å (3 O), Ga at 1.96 Å (5 O), Ga at 2.05 Å (6 O), Ga at 2.19 Å (5 O)", "from_the_defect_Å": 2.83, "in_the_perfect_film": "Ga at 1.85 Å (4 O), Ga at 1.93 Å (5 O), Ga at 2.08 Å (6 O), Ga at 2.17 Å (5 O)", "moved_from_there_Å": 0.03, "spin_in_s,_p_and_d": {"r²SCAN": "0.007 0.046 0.000", "LAK": "0.007 0.049 0.000", "HSE06": "0.007 0.044 0.000"}, "isotropic_coupling_MHz": {"r²SCAN": -63.4, "LAK": -64.7, "HSE06": -63.9}, "principal_values_MHz": {"r²SCAN": [-53.9, -54.1, -82.2], "LAK": [-55.3, -55.4, -83.5], "HSE06": [-54.5, -54.7, -82.4]}}, {"nucleus": "⁶⁹Ga of atom 54", "neighbours": "O at 1.88, 1.89, 1.89 and 1.89 Å; nearest metal Ga at 2.99 Å", "from_the_defect_Å": 1.97, "in_the_perfect_film": "O at 1.87, 1.90, 1.93, 1.95 and 2.01 Å; nearest metal Ga at 2.90 Å", "moved_from_there_Å": 0.1, "spin_in_s,_p_and_d": {"r²SCAN": "0.014 0.013 0.007", "LAK": "0.011 0.011 0.007", "HSE06": "0.013 0.014 0.007"}, "isotropic_coupling_MHz": {"r²SCAN": 266, "LAK": 227, "HSE06": 243}, "principal_values_MHz": {"r²SCAN": [254, 255, 290], "LAK": [214, 215, 252], "HSE06": [230, 232, 267]}}, {"nucleus": "⁶⁹Ga of atom 28", "neighbours": "O at 1.89, 1.90, 1.92, 2.04 and 2.07 Å; nearest metal Ga at 2.93 Å", "from_the_defect_Å": 4.33, "in_the_perfect_film": "O at 1.88, 1.91, 1.91, 1.92 and 2.08 Å; nearest metal Ga at 2.94 Å", "moved_from_there_Å": 0.04, "spin_in_s,_p_and_d": {"r²SCAN": "0.003 0.003 0.001", "LAK": "0.003 0.003 0.001", "HSE06": "0.003 0.003 0.001"}, "isotropic_coupling_MHz": {"r²SCAN": 68.3, "LAK": 59.2, "HSE06": 59.1}, "principal_values_MHz": {"r²SCAN": [66.0, 66.3, 72.7], "LAK": [56.8, 57.0, 63.9], "HSE06": [56.9, 57.1, 63.3]}}, {"nucleus": "⁶⁹Ga of atom 13", "neighbours": "O at 1.89, 1.91, 1.92, 1.93 and 2.13 Å; nearest metal Zn at 2.78 Å", "from_the_defect_Å": 4.65, "in_the_perfect_film": "O at 1.89, 1.91, 1.91, 1.93 and 2.13 Å; nearest metal Zn at 2.76 Å", "moved_from_there_Å": 0.06, "spin_in_s,_p_and_d": {"r²SCAN": "0.003 0.003 0.001", "LAK": "0.003 0.003 0.001", "HSE06": "0.003 0.003 0.001"}, "isotropic_coupling_MHz": {"r²SCAN": 64.6, "LAK": 57.9, "HSE06": 55.4}, "principal_values_MHz": {"r²SCAN": [61.9, 62.1, 69.9], "LAK": [55.0, 55.2, 63.7], "HSE06": [52.8, 52.9, 60.5]}}], "ESR_pattern's_standard_deviation_mT": {"whole": {"r²SCAN": 95.5, "LAK": 97.5, "HSE06": 96.0}, "without_the_nucleus_that_adds_most": {"r²SCAN": 11.7, "LAK": 10.0, "HSE06": 10.6}}, "run_times": ["r²SCAN single point with spin, and hyperfine couplings, in VASP (173 atoms): 1,466 s on 16 vCPUs (Intel Xeon).", "LAK single point with spin, and hyperfine couplings, in VASP (173 atoms): 1,451 s on 16 vCPUs (AMD EPYC).", "HSE06 single point with spin, and hyperfine couplings, in VASP (173 atoms): 3,990 s on 32 vCPUs (AMD EPYC)."]}